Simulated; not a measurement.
{"formula": "KAgPaTe3", "space_group": "Cmcm", "property": "band gap", "method": {"name": "HSE06, without phonons or spin–orbit coupling", "program": "dft", "known_error": "We have no test on such magnets, and in our tests on four magnetic dioxides of actinides HSE06 missed the measured gap by 0.3 eV on average."}, "notes": ["Whether the gap is direct is judged in the zone of the magnetic cell, which is twice as large as the crystal's primitive cell and folds its bands.", "Spin–orbit coupling, which is left out, splits a partly filled f shell, and may change this gap markedly.", "The remaining notes are on the crystal's structure and ground state.", "Few compounds of Pa have been made, so a missing competing phase is likelier than usual.", "A partly filled 5f shell has several states in r²SCAN, and a calculation can end in one that is up to 0.1 eV per atom above the lowest, with another gap and another ranking of the magnetic orders.", "r²SCAN+rVV10 can choose the wrong magnetic order, or give one to a crystal that really has none."], "caution": "The crystal's structure or ground state is in some doubt; see the notes after the results.", "structure": {"cell": {"a": 4.473, "b": 15.305, "c": 11.553}, "sites": [["K", "4c", 0, 0.2458, 0.25], ["Ag", "4c", 0, 0.5348, 0.25], ["Pa", "4a", 0, 0, 0], ["Te", "4c", 0, 0.9237, 0.25], ["Te", "8f", 0, 0.3641, 0.5505]], "relaxed_in": "r²SCAN+rVV10", "starting_structure": "a calculated one from the Open Quantum Materials Database"}, "values": {"band_gap_eV": 1.9, "gap_type": "indirect", "least_direct_gap_eV": 1.99, "band_gap_with_spin_orbit_eV": null}, "ground_state": {"method": "r²SCAN+rVV10", "program": "dft", "energy_above_hull_meV_per_atom": 0, "band_gap_eV": 0.8, "band_gap_with_spin_orbit_eV": 0.65, "magnetic_order": "antiferromagnetic"}, "notes_on_the_results": {"notes": ["HSE06 with spin–orbit coupling isn't set up here for magnets. The change that the coupling makes in r²SCAN+rVV10 would leave a gap of 1.74 eV, but what it does to this partly filled shell there needn't hold in HSE06.", "The remaining notes are on the crystal's structure and ground state.", "The ground state's moments on protactinium are the spins alone, without the orbital moments that spin–orbit coupling brings. The real moments on protactinium, and their order, may be quite different, or they may vanish.", "The ground state's band edges weren't searched for again with spin–orbit coupling, so its gap with that may be too wide."]}, "run_times": {"this_property": ["HSE06 single point with band energies, 2 runs (24 atoms, 12 k-points, bands at 7 k-points, spin-polarised): 22 to 26 min each on 32 vCPUs (Intel Xeon).", "PBEsol+U single point, 2 runs (24 atoms, 4 k-points, spin-polarised): 37 s to 9.6 min each on 4 vCPUs (Intel Xeon).", "PBEsol+U search for the lowest filling of the orbitals (24 atoms, 4 k-points, spin-polarised, light settings): 5.7 min on 4 vCPUs (Intel Xeon).", "Together these used 27 vCPU-hours."]}}